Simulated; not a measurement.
{"formula": "BaAlUO5", "space_group": "C2/c", "property": "effective masses", "method": {"name": "r²SCAN+U without spin–orbit coupling or phonons, as the bare bands' conductivity masses, averaged over each edge's carriers at 300 K", "program": "The DFT code and BoltzTraP2 26.3.1"}, "notes": ["A carrier's mass is the harmonic mean over directions.", "The distance to the next band is the least at one k-point, among the states within 0.1 eV of the edge.", "The moments are held in their order, which a real crystal may have lost at 300 K. Another order, even of nearly the same energy, can halve or double a heavy mass.", "Values are capped at 50 mₑ. A heavier mass is only rough, and the interpolation's noise can make it far too light.", "These masses can depend strongly on the U, and with the same U two codes differed by a quarter in one of our tests. Real carriers in such a crystal may hop as small polarons, which are left out.", "In reality an actinide's 5f bands are much changed by spin–orbit coupling and by correlation, which are left out, so the figures for any edge that is made of them are only a rough guide.", "The remaining notes are on the crystal's structure and ground state.", "The ground state's moments on uranium are the spins alone, without the orbital moments that spin–orbit coupling brings. The real moments on uranium, and their order, may be quite different, or they may vanish.", "In our tests on UO₂, CeO₂ and CeF₃, the gap in r²SCAN+U was about 1 to 3 eV too narrow (against the measured gaps in Chen and Kaltsoyannis, J. Phys. Chem. C 126, 11426, 2022; Lukens et al., Chemical Science, 2023; and Itoh et al., Journal of Luminescence, 2009).", "With spin–orbit coupling a gap in r²SCAN+U is usually too narrow, so it needn't be nearer the real one than the gap without.", "r²SCAN+U can choose the wrong magnetic order, or give one to a crystal that really has none."], "caution": "Some of these results are doubtful; see the notes after them.", "values": {"electron_mass_mₑ": 4.3, "electron_masses_by_direction_mₑ": {"along c": 1.5, "along b": 44, "normal to the bc plane": "over 50"}, "electron_density_of_states_mass_mₑ": 11, "effective_density_of_conduction_states_at_300_K_per_cm3": 9.1e+20, "conduction_bottom_at": "Γ", "distance_to_the_next_conduction_band_of_its_spin_eV": 0.07, "hole_mass_mₑ": "over 50", "hole_masses_by_direction_mₑ": {"at 2° from the normal to the ab plane": "over 50", "along b": "over 50", "at 2° from a": "over 50"}, "hole_density_of_states_mass_mₑ": 38, "effective_density_of_valence_states_at_300_K_per_cm3": 5.9e+21, "valence_top_at": "Γ", "distance_to_the_next_valence_band_of_its_spin_eV": 1.21}, "structure": {"cell": {"a": 7.234, "b": 9.736, "c": 7.899, "beta": 113.51}, "sites": [["Ba", "4e", 0, 0.338, 0.25], ["Al", "4e", 0, 0.6879, 0.25], ["U", "4a", 0, 0, 0], ["O", "4e", 0, 0.0732, 0.25], ["O", "8f", 0.0912, 0.2056, 0.6153], ["O", "8f", 0.1897, 0.4269, 0.8972]], "relaxed_in": "r²SCAN+U (U = 1 eV on uranium)", "starting_structure": "a calculated one from the Alexandria database"}, "ground_state": {"method": "r²SCAN+U", "program": "dft", "energy_above_hull_meV_per_atom": 50, "magnetic_order": "antiferromagnetic"}, "notes_on_the_results": {"notes": ["Electrons, whose edge lies at Γ: 1.52 mₑ along c, 44.1 along b and 51 normal to the bc plane, with a harmonic mean of 4.29. Their density-of-states mass, with all bands and valleys, is 10.9 mₑ. At the edge's own wavevector, the next band of its spin lies 0.09 eV higher. Among the states within 0.1 eV of the edge, that vertical distance falls to about 0.07 eV.", "Holes, whose edge lies at Γ: 650 mₑ at 2° from the normal to the ab plane, 800 along b and 2600 at 2° from a, with a harmonic mean of 940. Their density-of-states mass, with all bands and valleys, is 38.2 mₑ. At the edge's own wavevector, the next band of its spin lies 1.21 eV lower. Among the states within 0.1 eV of the edge, that vertical distance is no smaller."], "on_the_method": {"known_error": "We have no test on magnets or on bands as narrow as its electrons' and holes', whose masses depend strongly on the functional and the U, and whose real carriers often hop as small polarons."}}, "run_times": {"this_property": ["r²SCAN+U single point with band energies, 6 runs (16 atoms, 180 k-points, spin-polarised): from 50 s (bands at 1 k-point) to 2.1 min (bands at 320 k-points) on 16 vCPUs (Intel Xeon), summing to 9.9 min.", "BoltzTraP2, band interpolation and Boltzmann transport (16 atoms, 18 bands, 651 irreducible k-points): 14 s on 4 vCPUs (AMD EPYC).", "Together these used 2.6 vCPU-hours."]}}